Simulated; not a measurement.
{"formula": "CoSc7I12", "space_group": "R-3", "property": "surface energy and band edges", "of": {"face": "(4 -3 -1 1)", "terminations": ["3 I (out of CoI12), with 3 Sc at 1.97 Å, CoI9 (out of CoI12) at 3.38 Å and 3 Sc at 4.79 Å beneath it as cut", "3 I (out of CoI12), with Sc at 1.70 Å, 3 Sc at 1.97 Å, CoI9 (out of CoI12) at 3.38 Å and 3 Sc at 4.79 Å beneath it as cut"]}, "method": {"name": "r²SCAN+rVV10 on a slab", "program": "dft"}, "notes": ["The cut isn't flat, but goes round some atoms.", "The cut breaks 6.8 Sc–I (2.89 to 3.35 Å) bonds per nm², for the two new faces together.", "The slab's two sides differ, so its energy and stress are their means, and any pair of numbers is in the order of the terminations.", "The slab is bare and stoichiometric. A learned potential (PET-OMat) chose its cut.", "The values leave out spin–orbit coupling."], "caution": "Some of these results are doubtful; see the notes after them.", "values": {"mean_surface_energy_J_per_m2": null, "ionisation_energy_eV": null, "electron_affinity_eV": null}, "structure": {"cell": {"a": 14.811, "c": 10.218}, "sites": [["Co", "3a", 0, 0, 0], ["Sc", "3b", 0, 0, 0.5], ["Sc", "18f", 0.0426, 0.1513, 0.8673], ["I", "18f", 0.0216, 0.5877, 0.6611], ["I", "18f", 0.0513, 0.1779, 0.3359]], "relaxed_in": "r²SCAN+rVV10", "starting_structure": "a calculated one from the Materials Project", "slab": {"atoms": 120, "thickness_A": 20.2, "surface_cell": {"a": 10.93, "b": 17.99, "gamma": 78.2}}}, "ground_state": {"method": "r²SCAN+rVV10", "program": "dft", "energy_above_hull_meV_per_atom": 0, "magnetic_order": "none"}, "notes_on_the_results": {"notes": ["As cut, the slab has an electric field inside, from a polar cut or from charge that passes between its sides, and it wasn't relaxed. Another termination of this face needn't have one. Such a field tilts a slab's levels, and makes its energy depend on its thickness. So its figures are unreliable, and none is given as a value.", "The remaining notes are on the crystal's structure and ground state.", "The ground state's band edges weren't searched for again with spin–orbit coupling, so its gap with that may be too wide.", "In r²SCAN+rVV10, a gap as narrow as this crystal's is often half the real one, or less."], "on_the_method": {"known_error": "None applies, since it gives no value."}}, "run_times": {"this_property": ["The learned potential PET-OMat, first guess at the structure, which DFT may not use (20 atoms): 8 s on 4 vCPUs (Intel Xeon).", "The learned potential PET-OMat, screening and relaxations of candidate slabs, 4 runs (at most 128 atoms): from 88 s (1 face) to 6.3 min (15 faces) on 16 vCPUs, summing to 11 min.", "r²SCAN+rVV10 relaxation in a fixed cell, 4 runs (cell with vacuum): from 52 s (40 atoms, 9 k-points, 4 steps) to 2.9 min (100 atoms, 6 k-points, 5 steps) on 16 vCPUs, summing to 7.1 min.", "r²SCAN+rVV10 single point, 16 runs: from 19 s (40 atoms, 4 k-points, cell with vacuum) to 7.2 min (120 atoms, 6 k-points, cell with vacuum) on 16 vCPUs, summing to 35 min.", "r²SCAN+rVV10 single point, 4 runs (120 atoms, 20 k-points, cell with vacuum): 9.8 to 20 min each on 32 vCPUs (Intel Xeon), summing to 56 min.", "r²SCAN+rVV10 single point with band energies, 2 runs (bands at 14 k-points, cell with vacuum): 2.0 min (60 atoms, 12 k-points) and 5.0 min (100 atoms, 6 k-points) on 16 vCPUs.", "r²SCAN+rVV10 single point with band energies, 2 runs (20 atoms, bands at 1 k-point): 16 s (3×3×3 k-mesh) and 19 s (28 k-points) on 4 vCPUs (AMD EPYC).", "HSE06 single point with band energies (20 atoms, 3×3×3 k-mesh, bands at 4 k-points): 53 s on 32 vCPUs (Intel Xeon).", "HSE06 single point (20 atoms, 3×3×3 k-mesh): 29 s on 32 vCPUs (AMD EPYC).", "HSE06 single point, 2 runs (4 k-points, cell with vacuum): 1.8 min (40 atoms) and 8.1 min (60 atoms) on 16 vCPUs (AMD EPYC).", "Together these used 49 vCPU-hours.", "These runs were for 6 cuts of its faces together."]}}